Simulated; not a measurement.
{"formula": "Na4LiFeF8", "space_group": "Cmmm", "property": "magnetic ground state among collinear orders", "method": {"name": "r²SCAN+U (U = 2.5 eV on Fe)", "program": "dft", "known_error": "On oxides and halides with a U in our tests, it told rightly whether a magnet has a net moment or is an antiferromagnet in 158 of 184, missed measured ordered moments by 0.3 μB on average, and gave an order to 10 of 11 that really have none. Its competing phases and elements may have used any of our builds. Put on one zero, their energies agreed within 0.13 meV per atom in nine of ten, but about one magnetic run in fifty ended in another state."}, "notes": ["The moments are spins alone, and a site's is that within a sphere whose radius is about 0.4 of its atom's shortest bond.", "A label such as F2 counts that element's sites, in the structure's order.", "In our tests on five chlorides and bromides, the gap in r²SCAN with a U was up to 1.5 eV too narrow. We have tested no fluoride, whose gap may be several eV too narrow."], "caution": "Some of these results are doubtful; see the notes after them.", "structure": {"cell": {"a": 6.54, "b": 9.032, "c": 6.344}, "sites": [["Na", "8m", 0.25, 0.25, 0.2373], ["Li", "2a", 0, 0, 0], ["Fe", "2d", 0, 0, 0.5], ["F", "4i", 0, 0.2117, 0], ["F", "4j", 0, 0.2172, 0.5], ["F", "8o", 0.2015, 0, 0.2764]], "relaxed_in": "r²SCAN+U (U = 2.5 eV on Fe)", "starting_structure": "a calculated one, made by putting other elements into a structure from the Materials Project or the Crystallography Open Database and relaxing it with the learned potential PET-OMat"}, "values": {"magnetic_order": "ferromagnetic", "kind_of_order_is_decided_in_this_method": false, "net_moment_μB_per_formula_unit": 5.0, "magnetisation_T": 0.31, "site_moments_μB": {"Fe": 4.08, "F2": 0.08, "F3": 0.1}, "list_of_orders": [{"order": "spins opposed in half of the Fe–Fe pairs at 5.58 Å and all at 6.34 Å", "energy_meV_per_magnetic_atom": -0.1}, {"order": "spins opposed in none of the Fe–Fe pairs at 5.58 Å and all at 6.34 Å", "energy_meV_per_magnetic_atom": -0.1}, {"order": "spins opposed in all of the Fe–Fe pairs at 5.58 Å and all at 6.34 Å", "energy_meV_per_magnetic_atom": -0.1}, {"order": "spins opposed in half of the Fe–Fe pairs at 5.58 Å and none at 6.34 Å", "energy_meV_per_magnetic_atom": 0.0}, {"order": "parallel spins", "energy_meV_per_magnetic_atom": 0}]}, "ground_state": {"method": "r²SCAN+U", "program": "dft", "energy_above_hull_meV_per_atom": 43}, "notes_on_the_results": {"notes": ["By their coarse meshes of k-points, the list's energies can be several meV off.", "The lowest orders that were compared lie within 1 meV per magnetic atom of each other, so in this method the crystal would order only below about 10 K, if at all, unless other pairs of spins couple more strongly.", "The magnetic order is undecided, since the lowest states are too close to rank with confidence. One of them has opposed spins and no net moment, and the values are for another.", "No state is clearly lower than this one, of those found from seven collinear starts. The list's distances and energies, per Fe, are from rougher runs with fewer k-points, on the structure relaxed from parallel spins. With the full k-points, and relaxed only where that promised a gain, the best other state lies 0.1 meV per Fe lower. That is so slight that parallel spins are shown by convention. The gap depends on the order: in r²SCAN+U and on the same k-points, another state, with opposed spins and no net moment, has a gap that is 0.07 eV wider. The list leaves out further states, from 0.0 up."]}}